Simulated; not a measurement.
{"formula": "KCdAu3(CN)6", "space_group": "P312", "property": "Mössbauer parameters", "of": {"nucleus": "197Au"}, "method": {"name": "r²SCAN", "program": "dft", "known_error": "Those of linear gold(I) were 11 to 38% too small, and those of square-planar gold(III) up to 1.9 mm/s off, most of all where the measured one is near zero."}, "notes": ["Spin–orbit coupling is left out, which can move the gradients at and beside Au. In our tests it moved some heavy elements' by next to nothing, and Bi's in Bi₂Se₃ by over half.", "The line was fitted to shifts from −1.47 to +2.45 mm/s, so one outside that range may be further off.", "The remaining notes are on the crystal's structure and ground state.", "The gap in r²SCAN is typically 20 to 30% too narrow, by our tests.", "With spin–orbit coupling a gap in r²SCAN is usually too narrow, so it needn't be nearer the real one than the gap without."], "values": {"sites": {"Au": {"isomer_shift_mm_per_s": null, "quadrupole_splitting_mm_per_s": -9.16, "Vzz_1e21_V_per_m2": -86.3, "asymmetry": 0.06, "Vzz_axis": "towards a neighbouring C"}}}, "structure": {"cell": {"a": 6.833, "c": 8.27}, "sites": [["K", "1a", 0, 0, 0], ["Cd", "1c", "1/3", "2/3", 0], ["Au", "3k", 0.8296, 0.1704, 0.5], ["C", "6l", 0.3366, 0.0257, 0.2921], ["N", "6l", 0.0633, 0.392, 0.1707]], "relaxed_in": "r²SCAN", "starting_structure": "a measured one from the Crystallography Open Database"}, "ground_state": {"method": "r²SCAN", "program": "dft", "energy_above_hull_meV_per_atom": 248, "magnetic_order": "none"}, "notes_on_the_results": {"notes": ["The parameters are for atoms at rest. Velocities are for the γ ray of 77.3 keV. The splitting has the sign of eQVzz, for the ground level's tabulated quadrupole moment Q of +547 mb (Stone, IAEA, INDC(NDS)-0833, 2021).", "At Au the isomer shift comes out as +3.99 mm/s.", "By Löwdin's projections in the DFT code, Au's d orbitals hold 9.49 electrons, and dxy + dx²−y² − (dxz + dyz)/2 − dz² is +0.38, with z along the axis of Vzz. These counts move charge from anions to cations, so they compare only between sites with like neighbours, and to about 0.03 electron. A positive imbalance makes Vzz more positive, but uneven p orbitals, which aren't counted, often outweigh it.", "The isomer shift is against a source in Pt, from the density at the nucleus by a straight line that is fitted to the measured shifts of 12 sites. It misses those by nearly a fifth of their range, so the shift isn't given as a value."]}, "run_times": {"this_property": ["r²SCAN single point with electric field gradients (17 atoms, 150 k-points): 32 s on 4 vCPUs (Intel Xeon).", "r²SCAN single point (17 atoms, 150 k-points): 30 s on 4 vCPUs (AMD EPYC).", "Together these used 4.1 vCPU-minutes."]}}